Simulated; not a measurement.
{"material": "amorphous In₆₆Sn₂₃Hf₁₁ oxide", "family": "amorphous oxide semiconductors", "design": {"base": "In", "second": "Sn", "second_percent": 23, "third": "Hf", "third_percent": 11, "fourth": null, "fourth_percent": 0}, "nominal_atomic_percent": {"Hf": 4.12, "In": 24.72, "O": 62.55, "Sn": 8.61}, "method": "One cell of this glass, which learned potentials quenched from the melt and DFT then relaxed. One cell's values scatter about the glass's. Springs kept the hot anions from pairing. So fast a quench leaves more disorder than a real glass has, and the composition may really crystallise or unmix. VASP then calculated the cells in r²SCAN+rVV10 at one k-point, without spin. A cell counts as relaxed if no force is over 0.15 eV/Å. A learned potential proposes how the ions follow a strain or a field, and directions in which it slides are pinned. That can leave one cell's modulus a fifth too high. The moduli are Voigt's averages, an upper bound. Neighbours are counted within 1.32 times the cation's usual distance to its three nearest anions, and their means are over the cations. The mean bond length averages each kind of bond's median. The formation energy is from the elements' crystals and molecules, whose runs had their own cutoff and k-meshes, with no correction. The electrons' responses are plain r²SCAN's. The spectrum is of independent electrons on a finer mesh, with the empty bands raised by HSE06's shift. Tauc's line is fitted where α is 30,000 to 200,000 per cm, and no gap is given where it ends well below the cells' lowest transitions. The index is at 633 nm, from ε∞ in a finite field, with that spectrum's dispersion.", "check_against_measurements": {"summary": "Against measurements on dense films and bulk glasses of oxides and oxynitrides, this method's mean error, and its root-mean-square error in a change, were: density 1% low and 5% (45 cases); Young's modulus 18% low and 21% (29 cases); index 1% high and 3% (34 cases); dielectric constant κ 3% low and 37% (76 cases); Tauc gap 13% low and 23% (31 cases, and 1 with no value). Over amorphous materials of all sorts, they were 1% high and 2% for 50 bond lengths, and 1% high and 13% for 53 coordination numbers. No formation energy or thermal conductivity was compared.", "properties": {"density": {"bar": "met", "least_change_taken_as_resolved": "12%"}, "Young's modulus": {"bar": "missed, with an error in a change of 21% (23% among films), against a bar of 11% and 64% for predicting no change", "least_change_taken_as_resolved": "26%"}, "refractive index": {"bar": "missed, with an error in a change of 4.1% among films, against a bar of 3.5% and 19% for predicting no change", "least_change_taken_as_resolved": "7%"}, "dielectric constant κ": {"bar": "missed, with an error in a change of 37% (45% among films), against a bar of 15% and 90% for predicting no change", "least_change_taken_as_resolved": "57%"}, "mean bond length": {"bar": "missed, with an error in a change of 2.7% among films, against a bar of 2% and 22% for predicting no change", "least_change_taken_as_resolved": "4%"}, "mean coordination number": {"bar": "missed, with an error in a change of 13% (15% among films), against a bar of 10% and 69% for predicting no change", "least_change_taken_as_resolved": "17%"}}}, "atoms_in_the_cell": {"Hf": 4, "In": 24, "O": 60, "Sn": 8}, "density_g_per_cm3": 7.177, "youngs_modulus_gpa": 118.064, "mean_coordination": 5.778, "mean_bond_length_angstrom": 2.12, "formation_energy_ev_per_atom": -2.014, "bulk_modulus_gpa": 104.972, "shear_modulus_gpa": 44.975, "failures": [], "structure_from_the_learned_potential": {"cubic_cell_side_angstrom": 10.785, "positions_angstrom": {"Hf": [[8.057, 2.308, 1.936], [4.515, 0.8, 2.308], [5.508, 10.102, 8.045], [5.95, 8.529, 2.74]], "In": [[10.041, 0.851, 4.158], [2.101, 0.336, 9.52], [0.093, 4.729, 10.206], [4.46, 6.988, 9.6], [6.915, 4.198, 8.484], [2.886, 8.834, 1.533], [2.922, 6.662, 3.772], [6.803, 10.246, 0.24], [8.876, 7.475, 1.123], [10.419, 10.503, 0.881], [2.971, 1.328, 5.784], [1.821, 3.975, 4.844], [10.45, 6.115, 6.847], [5.208, 2.075, 10.175], [10.723, 8.325, 4.143], [5.204, 6.692, 6.616], [2.639, 8.671, 6.695], [5.204, 3.9, 4.144], [8.588, 1.624, 9.308], [0.204, 2.531, 7.606], [0.851, 7.83, 10.059], [7.746, 7.561, 8.921], [6.83, 4.999, 0.936], [3.169, 4.63, 0.92]], "O": [[9.737, 8.799, 10.578], [5.596, 10.345, 3.671], [8.648, 0.834, 0.477], [1.622, 2.051, 4.128], [6.159, 5.562, 5.121], [2.159, 4.274, 9.812], [3.623, 2.46, 1.177], [7.197, 10.726, 6.466], [4.66, 0.303, 6.432], [4.102, 8.618, 8.134], [10.341, 9.983, 2.888], [0.903, 1.368, 0.14], [10.304, 0.632, 8.314], [4.839, 9.773, 1.324], [3.522, 3.51, 5.983], [4.539, 1.823, 4.087], [8.888, 4.524, 4.189], [7.92, 1.342, 3.74], [3.438, 4.697, 3.305], [2.214, 1.989, 7.87], [7.568, 9.043, 1.672], [9.082, 7.208, 5.531], [9.508, 6.9, 3.025], [9.004, 4.13, 1.447], [0.713, 7.918, 6.182], [1.061, 4.4, 6.863], [1.505, 9.618, 0.239], [9.95, 3.255, 9.221], [1.237, 3.983, 1.709], [9.071, 8.73, 7.779], [7.807, 2.54, 7.62], [0.015, 6.216, 0.87], [6.183, 1.288, 1.205], [2.598, 0.242, 2.339], [6.946, 6.555, 2.394], [7.015, 8.205, 4.438], [8.048, 6.227, 10.467], [6.227, 6.114, 8.407], [1.675, 8.1, 3.085], [6.523, 3.597, 2.502], [4.166, 0.362, 9.426], [10.756, 6.382, 8.866], [10.248, 1.962, 2.419], [3.791, 7.577, 5.385], [4.924, 5.377, 0.169], [3.578, 5.961, 7.824], [1.641, 10.479, 6.071], [1.418, 9.283, 8.476], [8.625, 4.993, 7.048], [10.042, 2.287, 5.727], [6.149, 8.672, 9.752], [6.47, 8.342, 7.145], [4.29, 7.49, 2.459], [7.087, 3.234, 10.38], [2.749, 7.171, 0.039], [9.723, 9.936, 5.44], [6.505, 2.872, 5.457], [4.867, 3.372, 8.609], [6.731, 0.527, 9.225], [0.832, 5.597, 4.127]], "Sn": [[7.83, 6.282, 4.195], [8.385, 3.4, 5.854], [10.744, 9.794, 7.212], [8.004, 8.943, 6.021], [3.056, 4.022, 7.984], [1.532, 1.966, 1.972], [10.413, 5.055, 2.56], [6.203, 0.909, 5.045]]}}, "structure_relaxed_by_dft": {"cubic_cell_side_angstrom": 10.756, "positions_angstrom": {"Hf": [[8.068, 2.31, 1.932], [4.492, 0.806, 2.303], [5.502, 10.091, 8.03], [5.925, 8.494, 2.755]], "In": [[10.094, 0.845, 4.149], [2.106, 0.325, 9.487], [10.692, 4.734, 10.204], [4.484, 6.994, 9.588], [6.896, 4.143, 8.412], [2.877, 8.797, 1.527], [2.921, 6.649, 3.799], [6.78, 10.218, 0.256], [8.855, 7.482, 1.148], [10.397, 10.477, 0.862], [2.96, 1.332, 5.788], [1.814, 3.957, 4.821], [10.429, 6.081, 6.807], [5.153, 2.125, 10.194], [10.703, 8.304, 4.137], [5.224, 6.664, 6.609], [2.65, 8.637, 6.695], [5.178, 3.899, 4.106], [8.56, 1.574, 9.26], [0.209, 2.534, 7.602], [0.836, 7.78, 10.03], [7.784, 7.53, 8.919], [6.807, 4.988, 0.908], [3.077, 4.748, 0.857]], "O": [[9.68, 8.783, 10.524], [5.568, 10.319, 3.669], [8.626, 0.837, 0.486], [1.604, 2.03, 4.113], [6.141, 5.542, 5.096], [2.059, 4.275, 9.765], [3.603, 2.485, 1.164], [7.179, 10.703, 6.454], [4.644, 0.296, 6.417], [4.083, 8.627, 8.169], [10.301, 9.942, 2.863], [0.903, 1.363, 0.121], [10.298, 0.62, 8.299], [4.824, 9.74, 1.328], [3.51, 3.511, 5.97], [4.513, 1.821, 4.073], [8.876, 4.483, 4.128], [7.934, 1.375, 3.771], [3.408, 4.69, 3.303], [2.213, 1.975, 7.855], [7.545, 9.031, 1.701], [9.042, 7.179, 5.54], [9.486, 6.889, 3.037], [9.028, 4.121, 1.382], [0.729, 7.878, 6.16], [1.07, 4.397, 6.85], [1.5, 9.562, 0.228], [9.879, 3.225, 9.191], [1.235, 3.999, 1.734], [9.045, 8.734, 7.759], [7.791, 2.478, 7.557], [0.041, 6.238, 0.89], [6.177, 1.298, 1.23], [2.578, 0.244, 2.311], [6.932, 6.534, 2.382], [6.987, 8.171, 4.44], [8.085, 6.191, 10.461], [6.271, 6.082, 8.382], [1.684, 8.085, 3.092], [6.543, 3.608, 2.498], [4.172, 0.38, 9.422], [10.625, 6.378, 8.839], [10.228, 1.965, 2.403], [3.825, 7.583, 5.378], [4.906, 5.347, 0.142], [3.575, 5.971, 7.815], [1.638, 10.443, 6.044], [1.416, 9.233, 8.453], [8.619, 4.932, 6.971], [10.07, 2.287, 5.703], [6.156, 8.611, 9.755], [6.441, 8.338, 7.135], [4.275, 7.438, 2.447], [7.061, 3.222, 10.338], [2.733, 7.074, 0.059], [9.696, 9.915, 5.421], [6.462, 2.881, 5.442], [4.837, 3.367, 8.572], [6.727, 0.497, 9.204], [0.813, 5.6, 4.154]], "Sn": [[7.814, 6.249, 4.19], [8.373, 3.336, 5.787], [10.722, 9.764, 7.187], [7.979, 8.923, 6.008], [3.023, 4.035, 7.968], [1.544, 1.987, 1.936], [10.388, 5.05, 2.571], [6.189, 0.916, 5.036]]}}, "run_times": ["melt and quench on the learned potential PET-MAD-S 1.6 (with VASP's single points, to correct its pressure), 6 runs (96 to 99 atoms): 2,640 to 4,708 s each on 16 vCPUs (AMD EPYC).", "r²SCAN+rVV10 relaxation in VASP, 6 runs (96 to 99 atoms): 529 to 4,060 s each on 16 vCPUs (AMD EPYC).", "r²SCAN response to a field in VASP, 4 runs (96 to 99 atoms): 1,496 to 1,995 s each on 16 vCPUs (AMD EPYC, Intel Xeon).", "r²SCAN+rVV10 force constants in VASP, 4 runs (96 to 99 atoms): 745 to 1,197 s each on 16 vCPUs (AMD EPYC, Intel Xeon).", "r²SCAN+rVV10 elastic constants in VASP, 6 runs (96 to 99 atoms): 1,287 to 2,909 s each on 16 vCPUs (AMD EPYC).", "HSE06 levels in VASP, 4 runs (96 to 99 atoms): 266 to 357 s each on 16 vCPUs (AMD EPYC).", "r²SCAN optical spectrum in VASP, 4 runs (96 to 99 atoms): 1,096 to 1,995 s each on 16 vCPUs (AMD EPYC, Intel Xeon)."]}